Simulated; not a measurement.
{"formula": "Zn3(AsO4)2·8H2O", "space_group": "C2/m", "property": "Seebeck coefficient against doping and temperature", "of": {"carriers": "holes"}, "method": {"name": "Boltzmann equation at a constant relaxation time, on HSE06's bands with spin–orbit coupling", "program": "The DFT code and BoltzTraP2 26.3.1", "known_error": "In our only tests with gaps over 1 eV in r²SCAN, on three oxides and TiCoSb, whose gaps reach 2.2 eV, it fell short of all 14 measured coefficients, typically by a third. Our tests had bands that were fitted to HSE06's levels at fewer k-points."}, "notes": ["Each mass is that of one parabolic band with as many holes and the same conductivity or Seebeck coefficient.", "The values without an axis are for grains of all orientations side by side. In so low a symmetry the axes are the conductivity's principal ones, which are found anew at each doping and temperature.", "While one sign of carrier conducts, the coefficient depends on how the relaxation time changes with energy, and not on its length. The second set of values has scattering in proportion to the density of states, which in doped crystals missed measurements by more, nearly always falling short, and sometimes had the wrong sign.", "Doping only moves the Fermi level in the static crystal's bands, which is crude at 10²¹ per cm³. Phonon drag and polarons are left out, and whether the crystal can be so doped or so heated isn't calculated.", "The remaining notes are on the crystal's structure and ground state.", "The gap in r²SCAN+rVV10 is typically 20 to 30% too narrow, by our tests."], "caution": "Some of these results are doubtful; see the notes after them.", "structure": {"cell": {"a": 10.18, "b": 13.063, "c": 4.724, "beta": 105.2}, "sites": [["Zn", "2a", 0, 0, 0], ["Zn", "4g", 0, 0.3816, 0], ["H", "8j", 0.0346, 0.2132, 0.2813], ["H", "8j", 0.1224, 0.083, 0.64], ["H", "8j", 0.1261, 0.2965, 0.4869], ["H", "8j", 0.1879, 0.1322, 0.9509], ["As", "4i", 0.315, 0, 0.3742], ["O", "4i", 0.1474, 0, 0.3804], ["O", "4i", 0.4063, 0, 0.7279], ["O", "8j", 0.0992, 0.1176, 0.8077], ["O", "8j", 0.1003, 0.2684, 0.2865], ["O", "8j", 0.159, 0.3895, 0.7901]], "relaxed_in": "r²SCAN+rVV10", "starting_structure": "a measured one from the Crystallography Open Database"}, "values": {"net_doping_per_cm3": [1e+18, 1e+19, 1e+20, 1e+21], "seebeck_coefficient_microvolt_per_K": {"300 K": [708, 510, 313, 121], "600 K": [770, 571, 373, 176], "900 K": [816, 618, 420, 225]}, "seebeck_coefficient_with_scattering_by_density_of_states_microvolt_per_K": {"300 K": [668, 470, 275, 104], "600 K": [747, 549, 351, 157], "900 K": [795, 597, 398, 204]}, "seebeck_coefficient_by_axis_microvolt_per_K": {"best conducting": {"300 K": [730, 532, 334, 140], "600 K": [775, 576, 378, 176], "900 K": [808, 609, 411, 213]}, "second": {"300 K": [666, 467, 268, 63], "600 K": [797, 598, 401, 215], "900 K": [866, 668, 470, 278]}, "third": {"300 K": [699, 501, 304, 117], "600 K": [720, 522, 323, 122], "900 K": [767, 569, 371, 176]}}, "conductivity_over_relaxation_time_1e18_per_ohm_m_s": {"300 K": [0.0027, 0.027, 0.26, 2.1], "600 K": [0.0017, 0.017, 0.17, 1.5], "900 K": [0.0013, 0.013, 0.12, 1.1]}, "conductivity_over_relaxation_time_by_axis_1e18_per_ohm_m_s": {"best conducting": {"300 K": [0.0045, 0.045, 0.45, 4.0], "600 K": [0.0032, 0.032, 0.32, 2.9], "900 K": [0.0024, 0.024, 0.23, 2.1]}, "second": {"300 K": [0.002, 0.02, 0.19, 1.2], "600 K": [0.00099, 0.0099, 0.098, 0.88], "900 K": [0.00089, 0.0089, 0.089, 0.86]}, "third": {"300 K": [0.0015, 0.015, 0.15, 1.1], "600 K": [0.00086, 0.0086, 0.084, 0.62], "900 K": [0.00051, 0.0051, 0.05, 0.41]}}, "fermi_level_below_the_valence_band_top_eV": {"300 K": [-0.16, -0.1, -0.04, 0.03], "600 K": [-0.37, -0.26, -0.13, 0.0], "900 K": [-0.61, -0.43, -0.25, -0.06]}, "conductivity_mass_in_electron_masses": {"300 K": [11, 11, 11, 13], "600 K": [17, 17, 17, 19], "900 K": [22, 23, 23, 25]}, "seebeck_mass_in_electron_masses": {"300 K": [5.3, 5.3, 5.2, 4.6], "600 K": [4.2, 4.2, 4.2, 3.9], "900 K": [4.1, 4.1, 4.0, 4.0]}, "highest_power_factor_over_relaxation_time_1e10_W_per_m_K2_s": {"300 K": 3.7, "600 K": 4.6, "900 K": 5.7}, "doping_at_that_power_factor_per_cm3": {"300 K": 5e+20, "600 K": 8e+20, "900 K": 1e+21}, "seebeck_coefficient_at_that_power_factor_microvolt_per_K": {"300 K": 184, "600 K": 192, "900 K": 225}, "gap_of_these_bands_eV": 5.42}, "ground_state": {"method": "r²SCAN+rVV10", "program": "dft", "energy_above_hull_meV_per_atom": 0, "magnetic_order": "none"}, "notes_on_the_results": {"notes": ["The holes are so heavy that they may hop rather than move in bands, which the calculation assumes.", "HSE06's levels were calculated at every k-point. A rough fit to them, from r²SCAN's bands, served only to choose the first of those k-points.", "The bands have a gap of 5.42 eV, against a gap of 4.03 eV in r²SCAN with spin–orbit coupling.", "Within 0.3 eV of their top, the valence bands have maxima at the zone-boundary point k = (1, 0, −0.5) (one valley) and at the zone-boundary point k = (0.5, 0.5, −0.5) (one valley, 0.18 eV lower). Here k is in the reciprocal axes of the conventional cell. Valleys with a barrier of under 15 meV between them count as one. Where two bands cross, the interpolation can make the crossing look like a valley.", "The sums count the calculated bands' states within 1.2 eV of the band edges, with BoltzTraP2's limit on the Fermi function's argument (fd._FD_XMAX) set to 60. For the second set, our script finds the mean squared velocity at each energy in bins of 0.005 meV, on up to eight randomly shifted k-meshes.", "BoltzTraP2 interpolated the bands from 128 k-points that symmetry leaves distinct, and misses further points near the edges by about 1 meV. As a check, the sums were repeated with those further points in the interpolation, with other random shifts. That changes the given tables of Seebeck coefficients and conductivities by 1% or less, with a coefficient's size taken as at least 86 μV/K and at most 500.", "The highest power factor is sought among the dopings of 10¹⁷ to 10²¹ per cm³ that give the coefficient the carriers' own sign, and leave the Fermi level within 0.5 eV of the gap. At 900 K it is still rising at one of those limits.", "The remaining notes are on the crystal's structure and ground state.", "Learned potentials relaxed some other structures of this formula and put them higher, and DFT didn't calculate them, so one may still be lower."]}, "run_times": {"this_property": ["r²SCAN single point (37 atoms, 36 k-points): 15 s on 4 vCPUs (AMD EPYC).", "r²SCAN single point (37 atoms, 144 k-points): 11 s on 16 vCPUs (AMD EPYC).", "r²SCAN single point with band energies, 3 runs (37 atoms, 36 k-points): from 6 s (bands at 15 k-points) to 12 s (bands at 92 k-points) on 16 vCPUs (AMD EPYC), summing to 25 s.", "r²SCAN+SOC single point with band energies, 5 runs (37 atoms, 36 k-points): from 16 s (bands at 6 k-points) to 84 s (bands at 80 k-points) on 16 vCPUs, summing to 3.3 min.", "Gaussian-process model of a hybrid's correction to the bands, 3 runs: 1 to 2 s each on 4 vCPUs (AMD EPYC), summing to 4 s.", "HSE06+SOC single point with band energies, 3 runs (37 atoms, 16 k-points, light settings): from 2.1 min (bands at 9 k-points) to 2.3 min (bands at 12 k-points) on 32 vCPUs (Intel Xeon), summing to 6.8 min.", "HSE06+SOC single point with band energies, 3 runs (37 atoms, 16 k-points, bands at 56 k-points, light settings): 7.5 to 8.4 min each on 32 vCPUs (Intel Xeon), summing to 23 min.", "BoltzTraP2, band interpolation and Boltzmann transport, 2 runs (37 atoms, 12 bands): 22 s (128 irreducible k-points) and 24 s (168 irreducible k-points) on 4 vCPUs (AMD EPYC).", "BoltzTraP2, band interpolation and search for valleys (37 atoms, 12 bands, 128 irreducible k-points): 3 s on 4 vCPUs (AMD EPYC).", "Together these used 17 vCPU-hours."]}}